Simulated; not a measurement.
{"formula": "BaCaNiF6", "space_group": "P-31c", "property": "magnetic ordering temperature, exchange couplings and magnons", "method": {"name": "r²SCAN+U (U = 2.4 eV on Ni) fit to collinear orders' energies, with a classical Monte Carlo", "program": "The DFT code and UppASD 6.0.2", "known_error": "On oxides and fluorides with a U it was mostly too low, and came within a quarter of the measured ordering temperature for 7 of 9 in our first test but only 1 of 11 in a second, where it gave 0.1 to 2 times the measured one, and it was far too high for a ferromagnetic iodide."}, "notes": ["These values belong to the calculated collinear order, which may well not be the real one, and another order would have others.", "The couplings are from the energies of collinear orders, with the relaxed crystal held. 10 runs were made, in cells of up to 36 atoms. The k-meshes have 15 to 32 points.", "The model leaves out anisotropy, which can hold a collinear order against a small gain.", "The Curie–Weiss temperature is much rougher than an ordering temperature, and can have the wrong sign where couplings compete.", "A coupling's neighbours are the number of such pairs that an atom of its first site has, on average.", "With the same couplings, quantum spins S would have mean-field and Curie–Weiss temperatures (S + 1)/S times as large as these classical ones.", "With a U the couplings and magnons may still be too strong. Classical spins order too low, which can hide that in the temperature.", "The remaining notes are on the crystal's structure and ground state.", "In our tests on five chlorides and bromides, the gap in r²SCAN with a U was up to 1.5 eV too narrow. We have tested no fluoride, whose gap may be several eV too narrow.", "r²SCAN+U can choose the wrong magnetic order, or give one to a crystal that really has none."], "caution": "Some of these results are doubtful; see the notes after them.", "structure": {"cell": {"a": 5.627, "c": 11.03}, "sites": [["Ba", "2b", 0, 0, 0], ["Ca", "2c", "1/3", "2/3", 0.25], ["Ni", "2d", "2/3", "1/3", 0.25], ["F", "12i", 0.03, 0.3807, 0.6457]], "relaxed_in": "r²SCAN+U (U = 2.4 eV on Ni)", "starting_structure": "a calculated one from the Alexandria database"}, "values": {"curie_temperature_K": null, "mean_field_temperature_K": null, "curie_weiss_temperature_K": -0.26, "model_keeps_the_order": false, "magnon_bandwidth_meV": null, "mean_spins_with_what_they_induce_μB": {"Ni": 2.0}, "chief_couplings": [{"pair": "Ni–Ni", "distance_Å": 5.63, "neighbours": 6, "J_meV": 0.0}, {"pair": "Ni–Ni", "distance_Å": 6.4, "neighbours": 6, "J_meV": 0.0}, {"pair": "Ni–Ni", "distance_Å": 8.52, "neighbours": 6, "J_meV": -0.01}]}, "ground_state": {"method": "r²SCAN+U", "program": "dft", "energy_above_hull_meV_per_atom": 75, "magnetic_order": "ferromagnetic", "kind_of_order_is_decided_in_this_method": false}, "notes_on_the_results": {"notes": ["They are fitted to E = −Σ J e·e over pairs of unit vectors, so a positive J favours parallel spins. There are 3 couplings, out to 8.5 Å, which take in those of longer bonds. The fit misses the energies by 0.00 meV per spin, where those energies span 0.07 meV per spin. One of the orders lies 0.07 meV per spin below the calculated order.", "All of one atom's couplings add up to: Ni −0.07 meV.", "Cooled in UppASD, the model ends in another collinear order, 0.07 meV per spin below this order. In that state the Ni–Ni pairs at 6.40 Å that are parallel in this order have a mean cosine of −1.00, and the Ni–Ni pairs at 8.52 Å that are parallel in this order have a mean cosine of −1.00.", "In a classical Monte Carlo (UppASD) the cooled state orders at 0.19 K, against 0.26 K in mean field. Since that state isn't the collinear order that was calculated, neither of its temperatures is given as a value. The order's stiffness depends on distant couplings, which stand in for all longer ones, so the Monte Carlo's figure is rough.", "The remaining notes are on the crystal's structure and ground state.", "The magnetic order is undecided, since the lowest states are too close to rank with confidence."]}, "run_times": {"this_property": ["r²SCAN+U single point, 3 runs (spin-polarised): from 16 s (18 atoms, 32 k-points) to 23 s (36 atoms, 16 k-points) on 4 vCPUs (AMD EPYC), summing to 57 s.", "r²SCAN+U single point, 7 runs (36 atoms, spin-polarised): from 10 s to 35 s (both of those: 16 k-points) on 16 vCPUs (AMD EPYC), summing to 2.0 min.", "UppASD, classical Heisenberg Monte Carlo temperature scan with the model's ground state (2 spins and 18 couplings per cell, supercells of some thousands of spins): 49 s on 16 vCPUs (AMD EPYC).", "Together these used 49 vCPU-minutes."]}}